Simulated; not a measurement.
{"formula": "Cm2Ti2O5S2", "space_group": "I4/mmm", "property": "electric field gradients and quadrupole couplings", "method": {"name": "r²SCAN", "program": "dft", "known_error": "In our tests on 74 crystals, none a known magnet or with a U, 83 quadrupole couplings lay typically 10% from the measured ones, but small ones can be far off, and in four salts with nearly degenerate d orbitals Fe's Mössbauer splittings were mostly 1.6 to 3 times too large."}, "notes": ["The gradients are for atoms at rest. Vzz is the tensor's principal value of largest size. A coupling is the size of eQVzz/h, for the isotope's tabulated quadrupole moment Q (Stone, IAEA, INDC(NDS)-0833, 2021). A site's number counts its element's sites in the structure's order.", "Spin–orbit coupling is left out, which can move the gradients at and beside Cm. In our tests it moved some heavy elements' by next to nothing, and Bi's in Bi₂Se₃ by over half.", "The gradients are those of the magnetic state, whose order, uneven filling of the orbitals or slight distortion can give a site a gradient or an asymmetry that the structure's symmetry forbids. Where it makes a site's atoms differ, the largest is given. An NQR line leaves out the hyperfine field of that order, which would split it.", "The remaining notes are on the crystal's structure and ground state.", "Nearly all the compounds of Cm from which the hull is built are copies of like elements' compounds, so a missing competing phase is likelier than usual.", "With spin–orbit coupling a gap in r²SCAN is usually too narrow, so it needn't be nearer the real one than the gap without.", "r²SCAN can choose the wrong magnetic order, or give one to a crystal that really has none."], "structure": {"cell": {"a": 3.822, "c": 23.206}, "sites": [["Cm", "4e", 0, 0, 0.3338], ["Ti", "4e", 0, 0, 0.0773], ["O", "2a", 0, 0, 0], ["O", "8g", 0, 0.5, 0.0967], ["S", "4e", 0, 0, 0.2037]], "relaxed_in": "r²SCAN", "starting_structure": "a calculated one, made by putting other elements into a structure from the Materials Project or the Crystallography Open Database, with its cell estimated from like compounds, by learned potentials and a fit to DFT's volumes"}, "values": {"sites": {"Cm": {"Vzz_1e21_V_per_m2": null}, "Ti": {"Vzz_1e21_V_per_m2": 2.67, "asymmetry": 0.0, "Vzz_axis": "along c (towards a neighbouring O)", "isotope": "49Ti", "quadrupole_coupling_size_MHz": 16.0, "highest_NQR_line_MHz": 3.42}, "O1": {"Vzz_1e21_V_per_m2": 1.97, "asymmetry": 0.0, "isotope": "17O", "quadrupole_coupling_size_MHz": 1.22, "highest_NQR_line_MHz": 0.366}, "O2": {"Vzz_1e21_V_per_m2": 3.09, "asymmetry": 0.28, "isotope": "17O", "quadrupole_coupling_size_MHz": 1.91, "highest_NQR_line_MHz": 0.565}, "S": {"Vzz_1e21_V_per_m2": 1.22, "asymmetry": 0.01, "isotope": "33S", "quadrupole_coupling_size_MHz": 2.05, "highest_NQR_line_MHz": 1.02}}}, "ground_state": {"method": "r²SCAN", "program": "dft", "energy_above_hull_meV_per_atom": 0, "magnetic_order": "antiferromagnetic"}, "notes_on_the_results": {"notes": ["In 10²¹ V/m², Vzz comes out as +12.1 (asymmetry 0.00) at Cm. That isn't given as a value, since the f shell may be partly filled, and this calculation can't be relied on for which of its orbitals are filled.", "The remaining notes are on the crystal's structure and ground state.", "At its size, the gap in r²SCAN is typically 20 to 40% too narrow, by our tests, and can be under half the real one."]}, "run_times": {"this_property": ["r²SCAN single point with electric field gradients (22 atoms, 128 k-points, spin-polarised): 31 s on 16 vCPUs (Intel Xeon)."]}}